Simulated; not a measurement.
{"formula": "Hf2Zr4C3Sb3", "space_group": "C2/c", "property": "Mössbauer parameters", "of": {"nucleus": "121Sb"}, "method": {"name": "r²SCAN", "program": "dft", "known_error": "In our tests its isomer shifts missed 16 measured ones by 0.5 mm/s on average, and its quadrupole couplings missed 83 measured ones of various elements, three of them Sb's, by 10% in the median."}, "notes": ["The parameters are for atoms at rest. Velocities are for the γ ray of 37.13 keV. The coupling is eQVzz, for the ground level's tabulated quadrupole moment Q of −543 mb (Stone, IAEA, INDC(NDS)-0833, 2021). A site's number counts its element's sites in the structure's order.", "The isomer shift is against InSb, from the density at the nucleus by a straight line that is fitted to the measured shifts of 16 sites. In our tests that line put InSb itself at +0.47 mm/s, and not at zero. How well it ranks similar crystals hasn't been tested.", "Spin–orbit coupling is left out, which can move the gradients at and beside Hf and Sb. In our tests it moved some heavy elements' by next to nothing, and Bi's in Bi₂Se₃ by over half."], "values": {"sites": {"Sb1": {"isomer_shift_mm_per_s": 0.4, "quadrupole_coupling_mm_per_s": 8.4, "Vzz_1e21_V_per_m2": -19.2, "asymmetry": 0.22, "Vzz_axis": "at 41° to its shortest bond (to Hf)"}, "Sb2": {"isomer_shift_mm_per_s": 0.39, "quadrupole_coupling_mm_per_s": 8.44, "Vzz_1e21_V_per_m2": -19.3, "asymmetry": 0.22, "Vzz_axis": "at 41° to its shortest bond (to Hf)"}}, "mean_isomer_shift_mm_per_s": 0.39}, "structure": {"cell": {"a": 10.342, "b": 5.969, "c": 14.265, "beta": 104}, "sites": [["Hf", "8f", 0.0557, 0.084, 0.9145], ["Zr", "8f", 0.1129, 0.4183, 0.0885], ["Zr", "8f", 0.2197, 0.4157, 0.4115], ["C", "4c", 0.25, 0.25, 0], ["C", "8f", 0.0817, 0.2453, 0.5], ["Sb", "4e", 0, 0.5887, 0.25], ["Sb", "8f", 0.1639, 0.0805, 0.2497]], "relaxed_in": "r²SCAN", "starting_structure": "a calculated one from the Open Quantum Materials Database"}, "ground_state": {"method": "r²SCAN", "program": "dft", "energy_above_hull_meV_per_atom": 58, "magnetic_order": "none"}, "notes_on_the_results": {"notes": ["By Löwdin's projections, Sb1's valence shell holds 1.57 s and 3.60 p electrons, of which the p orbital along the axis of Vzz holds 1.33 electrons, and the two across it 1.13 each on average; Sb2's valence shell holds 1.57 s and 3.60 p electrons, of which the p orbital along the axis of Vzz holds 1.33 electrons, and the two across it 1.13 each on average. These counts move charge from anions to cations, so they compare only between sites with like neighbours, and to about 0.03 electron. In our tests such counts followed large changes of a gradient, but not always those of about 10%. In a few test crystals an s electron was worth about −19 mm/s of shift, and a p electron +1."]}, "run_times": {"this_property": ["r²SCAN single point with electric field gradients, 2 runs (24 atoms): 57 s (243 k-points) and 79 s (484 k-points) on 16 vCPUs (Intel Xeon).", "r²SCAN single point (24 atoms, 243 k-points): 55 s on 16 vCPUs (Intel Xeon).", "Together these used 51 vCPU-minutes."]}}